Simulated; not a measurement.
{"step": "Ir(CO)* → Ir* + CO*", "face": "Ir(211)", "about": "Part of a network of reactions for the thermal atomic layer deposition of Ir on itself. The slab was cut from the crystal at rev-vdW-DF2's lattice (a = 3.859 Å), and is 8.5 Å thick, with its lowest 50% of atoms held. It has (111) terraces three atoms wide, between (100) steps. In rev-vdW-DF2's tests of this slab with Cl, CO and an adatom, a finer k-mesh than the energies' moved an energy of adsorption by up to 0.008 eV (0.4%), a wider cell (where the site was the same) by 0.009 eV (0.5%), and more held layers by 0.02 eV (1.2%), where the percentages are of those energies' mean size.", "method": "Plane-wave PAW DFT in our DFT code. rev-vdW-DF2 made the structures and vibrations, from starts that learned potentials proposed, and r²SCAN+rVV10, optB88-vdW and RPBE are single points on those structures. optB88-vdW is close kin to rev-vdW-DF2, so their agreement shows little, and RPBE has no dispersion, so it binds large fragments too weakly. A star marks what is adsorbed. Each fragment is alone in its cell on a clean face, where a film that grows is crowded and rough. Energies are electronic, with no zero-point energy unless they say so. The slab is Ir72, with its lowest 36 atoms held, in a cell of 1.09 nm² by 25 Å, with a dipole correction. Its k-mesh is 2×2 shifted for structures and 3×3 shifted for energies, which are extrapolated from a Gaussian smearing of 0.2 eV. Each energy had a search for lower electronic states. rev-vdW-DF2's also tested for a magnet, and the other methods have spin only where it found one. Wavenumbers are with the slab held still, so by the reduced mass the stretch of a bond to one of its atoms is too low, by up to about half where that atom is much the lighter. Reactants and products are each at their lowest found, and apart, from runs that aren't among those timed here. Atoms count as bonded within 1.22 times the sum of their covalent radii plus 0.1 Å, and hollows of different stacking aren't told apart.", "search": "The learned potential PET-MAD began 18 scans and 40 guesses with the bonds half made, and refined the lowest, which it also tried at 24 other places. Another learned potential climbed from 32 copies of the lowest tops. DFT tried 1 of the lowest paths, and a lower one may exist. Moves between sites and conformers are taken to be faster than the step. One calculator jumped between all these structures, which is the likely cause of any warning on its trajectory's energy.", "known_errors": ["Against 15 barriers of small molecules on Ru, Rh, Ir and NiAl, derived from measurements (three are those of functionals that match molecular beams, one of them RPBE), the mean absolute error was 0.41 eV (46% of the mean size) in rev-vdW-DF2, 0.50 (55%) in r²SCAN+rVV10, 0.35 (39%) in optB88-vdW and 0.16 (18%) in RPBE. On average rev-vdW-DF2 put the 7 from the gas 0.56 eV (77%) too low, the 5 splittings on the surface 0.29 eV (31%) too low and the 3 recombinations 0.28 eV (22%) too high. In rev-vdW-DF2, 29 differences between them of over 0.2 eV (0.87 on average) were 58% off, and 86% had the right sign. So rev-vdW-DF2 missed our pass mark (0.2 eV and 25%, with differences under 50% off and 85% right in sign). RPBE met it. Trends between faces are barely tested. No measured case had a halogen, a precursor or a large ligand, or was on Mo or a silicide.", "In all 26 whole reactions that were checked against tabulated enthalpies (of metal halides, carbonyls and RuO₄), all four methods put the way from the gaseous precursor to the film too far uphill, by a mean 1.6 to 1.9 eV a molecule (47% to 57% of the mean size). Their spread doesn't show this error, and how it's shared among the steps is unknown.", "A random 162 steps were searched again on PET-MAD alone, about three times as hard and from another seed. In rev-vdW-DF2 its top was over 0.1 eV lower (about 14% of a typical barrier) in 24, and that much higher in 11. Only 10 of the lower ones were converged saddles that lead to the products, and those were at most 0.5 eV lower.", "As a test of the program alone, VASP made r²SCAN+rVV10 single points on the same structures for 1099 steps of smaller fragments without spin. Its barriers differed from our DFT code's by a mean 0.004 eV (0.6% of their mean size), and by at most 0.03."], "outcome": "The top is a saddle that was converged on DFT's forces, with a negative curvature along its mode. DFT relaxations from its two sides gave the structures before and after it. Those could stop at 0.05 eV/Å, so either may be a shelf and no true minimum.", "top_above_the_reactants_eV": {"rev-vdW-DF2": 0.45, "r²SCAN+rVV10": 0.46, "optB88-vdW": 0.46, "RPBE": 0.52, "range": "0.07 eV, 15% of their mean size (0.01 eV without RPBE)"}, "reaction_energy_eV": {"rev-vdW-DF2": -0.03, "r²SCAN+rVV10": -0.07, "optB88-vdW": -0.03, "RPBE": -0.01, "range": "0.06 eV, of values near zero (0.04 eV without RPBE)", "signs": "too near zero to tell"}, "rates": {"about": "By transition-state theory, at kT/h over the highest in free energy of the top and the two sides, with no tunnelling, diffusion or count of equivalent paths. Where two fragments meet, a constant is per site, and is to be multiplied by both coverages. The adsorbate's atoms vibrate harmonically on a rigid slab, with imaginary modes and those under 50 cm⁻¹ raised to that, which understates the entropy of what is loosely bound.", "°C": [200, 300, 400], "forward": {"rev-vdW-DF2_zero_point_change_to_the_top_eV": -0.03, "rev-vdW-DF2_prefactor_over_the_top_at_300_°C_per_s": "2.8e+12", "log10_rate_constant_per_s": {"rev-vdW-DF2": [8.0, 8.8, 9.3], "r²SCAN+rVV10": [7.9, 8.7, 9.3], "optB88-vdW": [7.8, 8.6, 9.2], "RPBE": [7.1, 8.1, 8.8], "range": [0.9, 0.7, 0.5], "range_without_RPBE": [0.2, 0.2, 0.1]}}, "backward": {"rev-vdW-DF2_zero_point_change_to_the_top_eV": -0.03, "rev-vdW-DF2_prefactor_over_the_top_at_300_°C_per_s": "2.9e+12", "log10_rate_constant_per_s": {"rev-vdW-DF2": [7.6, 8.5, 9.1], "r²SCAN+rVV10": [7.1, 8.1, 8.7], "optB88-vdW": [7.5, 8.4, 9.0], "RPBE": [7.1, 8.1, 8.7], "range": [0.5, 0.4, 0.4], "range_without_RPBE": [0.5, 0.4, 0.4]}}}, "in_rev-vdW-DF2": {"apart": {"Ir(CO)*": "Ir to 5 Ir", "Ir*": "Ir to 5 Ir", "CO*": "C to 1 Ir"}, "along_the_path": {"before": {"eV_against_the_top_on_the_structures_mesh": -0.13, "parting_Ir1–C2_Å": 2.02, "bonded": "Ir to 5 Ir; C to 1 Ir"}, "top": {"eV_against_the_top_on_the_structures_mesh": 0.0, "parting_Ir1–C2_Å": 2.41, "bonded": "Ir to 5 Ir; C to 1 Ir"}, "after": {"eV_against_the_top_on_the_structures_mesh": -0.21, "parting_Ir1–C2_Å": 3.28, "bonded": "Ir to 5 Ir; C to 1 Ir"}}, "at_the_top": {"bonds_to_the_slab_Å": {"Ir1–Ir(s)": [2.55, 2.56, 2.64, 2.67, 2.67], "C2–Ir(s)": [1.9]}, "own_bonds_Å": {"Ir1–C2": 2.41, "C2–O3": 1.17}, "bader_charge_e": -0.21, "bader_charges_e": {"Ir1": 0.02, "C2": 0.84, "O3": -1.07}, "work_function_eV": {"clean": 5.53, "with_it": 5.65}, "d_band_centre_of_the_bonded_atoms_when_clean_eV": -2.1, "largest_move_of_a_slab_atom_Å": 0.16, "wavenumbers_cm-1": "192i 40 95 106 141 201 391 445 1892", "structure_Å": "Ir1 0.00 0.00 0.74; C2 -2.01 -0.51 1.96; O3 -1.98 -0.37 3.12; Ir(s) -1.03 1.00 -1.38; Ir(s) 1.15 -0.79 -1.40; Ir(s) 1.44 1.79 -0.61; Ir(s) -0.31 -2.53 0.02; Ir(s) -2.49 -0.78 0.15"}}, "run_times": ["a search for a fragment's poses with the learned potential PET-MAD (75 atoms): 467 s on 16 vCPUs (AMD EPYC).", "a search for a step's saddles with the learned potential PET-MAD (75 atoms): 1,149 s on 16 vCPUs (AMD EPYC).", "rev-vdW-DF2 search for a saddle and its ends in our DFT code, with the learned potential PET-MAD choosing the steps (75 atoms): 965 s on 16 vCPUs (Intel Xeon).", "rev-vdW-DF2 relaxation of a slab in our DFT code (72 atoms): 37 s on 16 vCPUs (AMD EPYC).", "rev-vdW-DF2 single point on a slab in our DFT code, with a search for lower electronic states, 3 runs (72 to 75 atoms): 23 to 314 s each on 16 vCPUs (AMD EPYC).", "r²SCAN+rVV10 single point on a slab in our DFT code, with a search for lower electronic states, 2 runs (72 to 75 atoms): 120 to 154 s each on 16 vCPUs (AMD EPYC).", "optB88-vdW single point on a slab in our DFT code, with a search for lower electronic states, 2 runs (72 to 75 atoms): 47 to 48 s each on 16 vCPUs (AMD EPYC).", "RPBE single point on a slab in our DFT code, with a search for lower electronic states, 2 runs (72 to 75 atoms): 37 to 39 s each on 16 vCPUs (AMD EPYC).", "searches for saddles and their ends with a learned potential, and not DFT (75 atoms): 51 s on one shared H100.", "rev-vdW-DF2 force constants of an adsorbate by finite differences in our DFT code (75 atoms): 270 s on 16 vCPUs (AMD EPYC)."]}